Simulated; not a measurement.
{"formula": "MoRh3", "space_group": "P6_3/mmc", "property": "vacancy", "of": {"defect": "Rh vacancy", "charge": 0}, "method": {"name": "r²SCAN supercell, relaxed in a fixed cell", "program": "dft", "known_error": "In 25 pure metals the vacancy's energy was 0.3 eV from the measured one on average and up to 1.1 eV off; no alloy or metallic compound was checked, and of magnetic compounds only two oxides, whose O vacancies were 0.3 and 0.9 eV too high."}, "notes": ["It is in a supercell of 48 atoms that repeats every 9.5 Å.", "In the compound the chemical potential of Rh is at most its element's, and wherever it is lower, the vacancy costs less by as much."], "values": {"formation_energy_with_its_atom_put_in_its_element_eV": 2.31, "the_same_with_no_atom_moved_eV": 2.53, "element_as": "fcc Rh (space group Fm-3m)", "change_of_net_moment_muB": 0.0}, "structure": {"cell": {"a": 5.459, "c": 4.339}, "sites": [["Mo", "2c", "1/3", "2/3", 0.25], ["Rh", "6h", 0.8333, 0.6666, 0.25]], "relaxed_in": "r²SCAN", "starting_structure": "a measured one from the Crystallography Open Database"}, "ground_state": {"method": "r²SCAN", "program": "dft", "energy_above_hull_meV_per_atom": 0, "magnetic_order": "none"}, "notes_on_the_results": {"notes": ["Relaxing moves the nearest atoms: 4 Mo by 0.07 Å inwards on average; 8 Rh by 0.03 Å inwards on average.", "A learned potential (PET-OMat) gave DFT its first guess, and found no other low minimum by pushing the atoms around this vacancy."]}, "run_times": {"this_property": ["The learned potential PET-OMat, relaxations of a supercell with a vacancy (47 atoms, 1 defect position): 16 s on 16 vCPUs (AMD EPYC).", "r²SCAN relaxation in a fixed cell, 2 runs (25 k-points, 4 steps): 2.6 min (47 atoms) and 2.8 min (48 atoms) on 16 vCPUs (AMD EPYC).", "r²SCAN single point, 4 runs (47 atoms): from 41 s (25 k-points) to 6.2 min (6×6×6 k-mesh) on 16 vCPUs (AMD EPYC), summing to 12 min.", "r²SCAN single point, 2 runs (8 atoms): 3 s (150 k-points) and 17 s (1,296 k-points) on 4 vCPUs (AMD EPYC).", "Together these used 4.7 vCPU-hours.", "Its runs, timed or not, include those on the perfect crystal, but not any shared ones behind its element's energy."]}}